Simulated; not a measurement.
{"formula": "HfP2S6", "space_group": "Fdd2", "property": "lattice thermal conductivity", "of": {"temperature_K": 600}, "method": {"name": "the phonons' Boltzmann equation by relaxation times, with three-phonon and isotope scattering, and wave-like tunnelling between branches, on forces from r²SCAN+rVV10", "program": "The DFT code and phono3py 4.13, with our own scripts for the force constants", "known_error": "In our tests near 300 K, some in PBEsol, crystals that were too anharmonic for this method or had imaginary modes came out at 0.3 to 4 times the measured value."}, "notes": ["The crystal is taken as perfectly ordered, and any mixing of its elements on one kind of site, as in a solid solution, would usually lower the conductivity, and greatly if their masses differ widely.", "An element's sites are numbered in the order in which the structure lists them.", "Wavevectors q are in the reciprocal axes of the conventional cell.", "The values leave out spin–orbit coupling.", "The remaining notes are on the crystal's structure and ground state.", "The gap in r²SCAN+rVV10 is typically 20 to 30% too narrow, by our tests."], "caution": "Some of these results are doubtful; see the notes after them.", "values": {"conductivity_W_per_m_K": null}, "structure": {"cell": {"a": 7.678, "b": 11.352, "c": 21.563}, "sites": [["Hf", "8a", 0, 0, 0], ["P", "16b", 0.1121, 0.0615, 0.1615], ["S", "16b", 0.0137, 0.2226, 0.9858], ["S", "16b", 0.0091, 0.2254, 0.1694], ["S", "16b", 0.012, 0.2726, 0.331]], "relaxed_in": "r²SCAN+rVV10", "starting_structure": "a calculated one from the Materials Project"}, "ground_state": {"method": "r²SCAN+rVV10", "program": "dft", "energy_above_hull_meV_per_atom": 0, "magnetic_order": "none"}, "notes_on_the_results": {"notes": ["The conductivity isn't settled, since the fitted force constants give imaginary phonons, among them one of 7i cm⁻¹ at q = (0, 0, 2/3) (in the Brillouin zone of Fdd2), moving the atoms mostly along a, with 48% of its kinetic energy on S (19% on S1 and 15% on S2), 39% on Hf and 13% on P, which may be the fit's error or a real instability.", "With the imaginary modes simply left out, phono3py gives 1.3 W/(m K) at 600 K, as a mean over directions, with principal values from 0.74 to 1.9. That is by relaxation times and tunnelling, and without four-phonon scattering. It may be far off, and counts as no value. In our test in DFT, five real crystals with modes of up to 110i cm⁻¹ came out at 0.3 to 1.9 times their measured conductivities.", "In its harmonic spectrum, by frozen waves, a mode at Γ or on the zone's boundary is too soft, beside the calculation's noise, to be sure of its frequency or that it's real."]}, "run_times": {"this_property": ["Drawing of randomly displaced supercells: 2 s on 4 vCPUs (AMD EPYC).", "r²SCAN+rVV10 single point, 82 runs: from 11 s (54 atoms, 6 k-points) to 35 s (90 atoms, 6 k-points) on 16 vCPUs (AMD EPYC), summing to 28 min.", "r²SCAN DFPT permittivity and Born charges with their ground state (18 atoms, 32 k-points, further k-points of its own for the field's response): 76 s on 4 vCPUs (Intel Xeon Platinum 8488C).", "phono3py, harmonic phonons, after a fit of force constants to given forces (18 atoms, 420 q-points): 89 s on 16 vCPUs (Intel Xeon).", "phono3py, phonon Boltzmann transport by relaxation times with three-phonon scattering, after a fit of force constants to given forces (18 atoms, 420 q-points): 3.2 min on 16 vCPUs (Intel Xeon).", "Together these used 8.9 vCPU-hours."]}}